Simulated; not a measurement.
{"property": "formation energy and charge levels of a defect in a 2D semiconductor or insulator", "host": "monolayer PtSe₂ (1T)", "formula": "PtSe2", "defect": "an adatom of S", "symbol": "S_ad", "series": ["Adatoms on monolayer PtSe₂, with what is put in changing", "Monolayers with S as an adatom, with the host changing"], "method": "Plane-wave PAW DFT in our DFT code, on a free-standing monolayer that repeats only in its plane, with no symmetry and no vibrations. r²SCAN+rVV10 made 96 rough relaxations in a cell of 36 sites at one k-point, from different sites, remade bonds, random moves and net spins, and from the lowest neutral shapes among 120 relaxations in the learned potential PET-MAD and in another. r²SCAN+rVV10 relaxed the lowest few at each charge in the main cell of 75 sites at Γ, and HSE06, which has no dispersion here, relaxed the lowest few of those, and each charge's shape at the next. r²SCAN+rVV10 also tried HSE06's lowest. rev-vdW-DF2 relaxed only r²SCAN+rVV10's lowest, or failing that HSE06's. Each of these three functionals has its own lattice, which is held. Forces were brought under 0.025 eV/Å. The charges from −2 to +2 were tried. The screened hybrid is a single point on HSE06's structure. It is r²SCAN with a share of exact exchange that follows the sheet's calculated screening, from 6% at short range to 100% at long range. Spin–orbit coupling is only in the values that name it, which are single points with any moment along the normal. Each listed charge's lowest state in the main cell was tested by our DFT code's search for lower electronic states. A charged cell is corrected to a lone defect by our own form of the dielectric-slab correction (after Komsa and others, Phys. Rev. X 4, 031044), with r²SCAN+rVV10's static polarisabilities and the far atoms' potentials.", "lab_check_and_known_error": "This kind missed its lab check for levels, sites and ionisation energies, and passed it for the type of doping. The levels were measured by tunnelling in Mo and W dichalcogenides on substrates, while these sheets are free, and are themselves uncertain by 0.1 to 0.35 eV. With spin–orbit shifts added, HSE06's one-electron levels missed 21 measured depths by 0.30 eV on average (14% of the gap, against a mark of 10%), mostly by being shallower, and ordered 87% of clearly different pairs rightly. Its charge transition levels missed 12 by 0.29 eV (15%), the screened hybrid's by 0.27 (14%), and both ordered only 55% rightly. HSE06 had the measured type of doping in 24 of 26 cases, and the site, shape or spin in 10 of 14, some of them measured on thicker crystals, and two hosts' ionisation energies missed by 3% on average. Before doubtful measurements were set aside those were 25 of 29, 10 of 15 and, for three hosts, 6%. No formation energy was checked against a measurement. In r²SCAN+rVV10, and mostly in Mo and W dichalcogenides, a cell about twice as large moved formation energies and levels by 0.02 eV on average (under 1% of the mean energy or gap), though a shallow carrier's can move by 0.2. In that functional VASP repeated 49 formation energies to 0.02 eV on average (0.7% of their mean size), and 99 levels to under 0.01 eV (0.3% of the gap). In 59 cases from across this kind, a search with three times the starts found an HSE06 state that was over 0.1 eV lower (4% of a typical gap) at 10 of 195 charges, by up to 0.85 eV, though at none in a Mo or W dichalcogenide.", "definitions": "A defect counts as named while its guests stay near their sites and no other atom leaves its own by most of a bond. Other defects of the same atoms, such as swaps, weren't searched in full. Charge transition levels are thermodynamic, between the lowest shapes and spins found at each charge, and include the weakly screened energy of charging a sheet in vacuum. Of the band gaps, only the screened hybrid's and G₀W₀'s have that energy too, so a level just beyond another method's edge (a negative depth) can be inside a free sheet's gap. The screened hybrid's depths can be a few tenths of an eV too large, as its gap is mostly wider than G₀W₀'s and lacks spin–orbit coupling. A substrate or a dielectric would narrow the gap, and make donors and acceptors shallower. A carrier spreads over the cell if its mean weight on the outer half of the atoms is over 60% of that on all. A charge that is only such a carrier isn't counted, and a method that doesn't hold a charge has no value for its levels. A defect that is positive at mid-gap acts as a donor, and one that is negative as an acceptor, while a neutral one may still be a deep trap. There two charges are given where a level lies within 0.1 eV, and a neutral defect's spread carrier counts as given up. The screening length is 2π times the in-plane polarisability. One-electron levels are Kohn–Sham eigenvalues above that method's valence band, aligned by the far atoms with no charge correction. They're among the ten bands on either side of the last filled one, less those that spread over the cell. Without spin or spin–orbit coupling each holds two electrons. HSE06's solid reservoirs have r²SCAN+rVV10's cells, which are scaled to its own minimum unless they hold layers, chains or molecules. In a limit that is rich in one of the host's elements, the monolayer sets the other's, and no further compound is considered. A method in which the monolayer is unstable against its elements has no such limits. Heights count from the bent sheet, and nearest atoms are in Å from the defect's middle, with z along the normal. Moments are Hirshfeld's. A small v is a vacancy.", "notes": ["HSE06 suits metals poorly, so its formation energies that rest on metallic Pt are less sure, though the levels don't rest on that. In HSE06, r²SCAN+rVV10 and rev-vdW-DF2 that metal has a cohesion of about 4.9, 6.1 and 5.9 eV an atom.", "At the charge +2, HSE06 didn't hold a further hole at the defect.", "In HSE06 the level to the charge +1 lies well inside the valence band, and isn't listed.", "In HSE06 the level to the charge -2 lies well inside the conduction band, and isn't listed."], "host_values": {"lattice_constants_Å": {"HSE06": [3.692], "r²SCAN+rVV10": [3.684], "rev-vdW-DF2": [3.719]}, "bonds_in_HSE06_Å": {"Pt–Se": [2.5]}, "band_gap_eV": {"HSE06": 1.98, "screened hybrid": 2.47, "r²SCAN+rVV10": 1.57, "rev-vdW-DF2": 1.3, "r²SCAN+rVV10 with spin–orbit coupling": 1.4, "G₀W₀ from r²SCAN, on HSE06's structure": 2.35}, "valence_band_from_the_vacuum_eV": {"HSE06": -6.13, "screened hybrid": -6.44, "r²SCAN+rVV10": -5.95, "rev-vdW-DF2": -5.86, "r²SCAN+rVV10 with spin–orbit coupling": -5.75}, "static_screening_length_in_r²SCAN+rVV10_Å": 45.9, "formation_energy_eV_per_formula_unit": {"HSE06": -1.55, "r²SCAN+rVV10": -1.06, "rev-vdW-DF2": -0.88}}, "formation_energy_when_neutral_eV": {"caution": "Some of these results are doubtful; see the notes after them.", "from α-S": {"HSE06": 0.6, "r²SCAN+rVV10": 0.53, "rev-vdW-DF2": 0.43}, "notes_on_the_results": {"caution": ["The defect overlaps its images, so this value depends on the cell's size. In r²SCAN+rVV10 it moves by +0.14 eV from Γ to the zone's boundary. In HSE06 the neutral adatom has moved one of the sheet's atoms 1.5 Å off its site, so this isn't a plain adatom's value."]}}, "energy_released_as_the_free_neutral_atom_joins_the_sheet_eV": {"HSE06": 2.23, "r²SCAN+rVV10": 2.54, "rev-vdW-DF2": 2.72}, "charge_with_the_Fermi_level_at_mid_gap": {"HSE06": "0", "screened hybrid": "0", "r²SCAN+rVV10": "0", "rev-vdW-DF2": "0"}, "charges_stable_within_the_gap": {"HSE06": [0], "screened hybrid": [0]}, "charge_transition_levels": [{"transition": "(0/-1)", "caution": "Some of these results are doubtful; see the notes after them.", "from_the_vacuum_eV": {"HSE06": -3.76, "screened hybrid": -3.8, "r²SCAN+rVV10": -3.79, "rev-vdW-DF2": -3.85, "r²SCAN+rVV10 with spin–orbit coupling": -3.76}, "above_the_valence_band_eV": {"HSE06": 2.38, "screened hybrid": 2.65, "r²SCAN+rVV10": 2.16, "rev-vdW-DF2": 2.01, "r²SCAN+rVV10 with spin–orbit coupling": 1.99}, "below_the_conduction_band_eV": {"HSE06": -0.4, "screened hybrid": -0.17, "r²SCAN+rVV10": -0.59, "rev-vdW-DF2": -0.71, "r²SCAN+rVV10 with spin–orbit coupling": -0.59}, "notes_on_the_results": {"caution": ["In HSE06 the neutral adatom has moved one of the sheet's atoms 1.5 Å off its site, so this level may join two forms. At the charge -1 the carrier is lower when spread over the cell in HSE06 and r²SCAN+rVV10, where a higher state that holds it is counted."]}}], "agreement_of_the_methods": "HSE06, r²SCAN+rVV10 and rev-vdW-DF2 agree on the sign of the formation energy from the elements, and span 0.17 eV, or 28% of the largest. HSE06, screened hybrid, r²SCAN+rVV10 and rev-vdW-DF2 agree on its charge at mid-gap. From the vacuum, the 4 functionals' (0/-1) levels span 0.09 eV, or 5% of HSE06's gap.", "states": [{"charge": 0, "method": "HSE06", "net_spin_μB": 0, "structure": "One Se lies 1.01 Å outwards and 1.10 Å sideways from a site of Se, with 1 S at 2.14 Å and 1 Pt at 2.44 Å. From it, that site's other neighbours are 2 Pt at 3.70 Å. One S lies 0.24 Å outwards and 0.89 Å sideways from a site of Se, with 1 Se at 2.14 Å and 2 Pt at 2.36 Å. The sheet bends by 0.2 Å across the cell.", "Bader_charges_e": ["Se +0.06", "S -0.25"], "one_electron_levels_in_the_gap_eV": {"HSE06": [], "r²SCAN+rVV10 with spin–orbit coupling": []}, "nearest_atoms": ["Se 0.00 -0.99 2.50", "S 0.00 0.99 1.70", "Pt -1.82 1.28 0.22", "Pt 1.82 1.28 0.22", "Pt 0.00 -2.22 0.38", "Se -1.72 -0.95 -0.92", "Se 1.72 -0.95 -0.92", "Se 1.88 3.47 1.38", "Se -1.88 3.47 1.38", "Se 0.00 2.29 -1.18", "Se -1.93 -3.30 1.49", "Se 1.93 -3.30 1.49", "Se -3.68 0.14 1.48", "Se 3.68 0.14 1.48", "Pt 0.00 4.45 0.05"], "next_states_found": [{"higher_by_eV": {"HSE06": 0.03}, "net_spin_μB": 0, "structure": "One S lies 0.95 Å beyond the sheet's outer plane of atoms, bridging two atoms, with 1 Se at 2.14 Å and 1 Pt at 2.33 Å. Of the host's atoms, these have drawn apart: Pt–Se from 2.50 to 3.50 Å. The sheet bends by 0.2 Å across the cell."}, {"higher_by_eV": {"HSE06": 0.42}, "net_spin_μB": 0, "structure": "One S lies 1.99 Å beyond the sheet's outer plane of atoms, in line with a site of Se along the normal, with 1 Se at 2.07 Å."}]}, {"charge": -1, "method": "HSE06", "net_spin_μB": 1, "structure": "One S lies 1.90 Å beyond the sheet's outer plane of atoms, leaning from its nearest atom, with 1 Se at 2.13 Å. Of the host's atoms, these have drawn apart: Pt–Se from 2.50 to 2.95 Å.", "largest_moments_μB": ["Pt 0.36", "Se 0.34", "S 0.08"], "Bader_charges_e": ["S -0.49"], "one_electron_levels_in_the_gap_eV": {"HSE06": ["0.19: up, filled, 49% on Se, 37% on S, 14% on Pt", "0.23: up, filled, 58% on Se, 23% on S, 20% on Pt", "0.71: up, filled, 54% on Se, 29% on Pt, 17% on S", "0.21: down, filled, 47% on Se, 39% on S, 14% on Pt", "0.40: down, filled, 45% on Se, 37% on S, 18% on Pt", "1.86: down, empty, 53% on Se, 40% on Pt, 7% on S"], "r²SCAN+rVV10 with spin–orbit coupling": ["0.04: filled", "0.09: filled", "0.17: filled", "0.26: filled", "0.67: filled", "1.27: empty"]}, "charge_correction_eV": 0.83, "nearest_atoms": ["S 0.00 0.00 3.29", "Se 1.11 0.65 1.60", "Se -0.52 -2.47 1.38", "Se -2.40 0.79 1.38", "Pt 1.32 -1.37 0.11", "Pt -0.52 1.83 0.11"], "next_states_found": [{"higher_by_eV": {"HSE06": 0.1}, "net_spin_μB": 1, "structure": "One S lies 2.06 Å beyond the sheet's outer plane of atoms, in line with a site of Se along the normal, with 1 Se at 2.09 Å."}]}], "lowest_neutral_shapes_of_the_search": [{"method": "r²SCAN+rVV10, roughly, in the small cell", "above_the_lowest_eV": 0.0, "net_spin_μB": 0, "structure": "One Se lies 1.01 Å outwards and 1.09 Å sideways from a site of Se, with 1 S at 2.14 Å and 1 Pt at 2.45 Å. From it, that site's other neighbours are 2 Pt at 3.70 and 3.72 Å. One S lies 0.20 Å outwards and 0.88 Å sideways from a site of Se, with 1 Se at 2.14 Å and 2 Pt at 2.37 Å."}, {"method": "r²SCAN+rVV10, roughly, in the small cell", "above_the_lowest_eV": 0.03, "net_spin_μB": 0, "structure": "One S lies 0.96 Å beyond the sheet's outer plane of atoms, bridging two atoms, with 1 Se at 2.14 Å and 1 Pt at 2.32 Å. Of the host's atoms, these have drawn apart: Pt–Se from 2.51 to 3.48 Å."}, {"method": "r²SCAN+rVV10, roughly, in the small cell", "above_the_lowest_eV": 0.27, "net_spin_μB": 0, "structure": "One S lies 2.01 Å beyond the sheet's outer plane of atoms, in line with a site of Se along the normal, with 1 Se at 2.07 Å."}], "run_times": ["r²SCAN+rVV10 single point in our DFT code (36 atoms): 16 s on 4 vCPUs (AMD EPYC).", "r²SCAN+rVV10 rough relaxations of the search, up to eight in turn, in our DFT code, 15 runs (37 atoms): 162 to 2,586 s each on 4 vCPUs (AMD EPYC, Intel Xeon).", "relaxations with a learned potential, and not DFT (37 atoms): 5 s on one shared H100.", "relaxations with the learned potential PET-MAD, and not DFT (37 atoms): 95 s on 16 vCPUs (AMD EPYC).", "r²SCAN+rVV10 single point in our DFT code, 6 runs (75 to 76 atoms): 33 to 355 s each on 16 vCPUs (AMD EPYC, Intel Xeon).", "r²SCAN+rVV10 relaxation in our DFT code, 17 runs (76 atoms): 71 to 426 s each on 16 vCPUs (AMD EPYC, Intel Xeon).", "HSE06 single point in our DFT code (75 atoms): 15 s on one H200.", "HSE06 relaxation in our DFT code, 14 runs (76 atoms): 12 to 23 s each on one H100.", "HSE06 search for a lower electronic state in our DFT code, 6 runs (76 atoms): 31 to 37 s each on one H100.", "r²SCAN+rVV10 search for a lower electronic state in our DFT code, 6 runs (76 atoms): 233 to 466 s each on 16 vCPUs (AMD EPYC, AMD EPYC 9755, Intel Xeon).", "screened hybrid single point in our DFT code (75 atoms): 23 s on one H200.", "screened hybrid single point with a search for a lower electronic state in our DFT code, 4 runs (76 atoms): 39 to 117 s each on one H100.", "rev-vdW-DF2 single point in our DFT code (75 atoms): 21 s on 16 vCPUs (AMD EPYC).", "rev-vdW-DF2 relaxation with a search for a lower electronic state in our DFT code, 4 runs (76 atoms): 132 to 218 s each on 16 vCPUs (AMD EPYC, Intel Xeon).", "r²SCAN+rVV10 spin–orbit single point in our DFT code (75 atoms): 12 s on one H100.", "r²SCAN+rVV10 spin–orbit single point with a search for a lower electronic state in our DFT code, 4 runs (76 atoms): 19 to 29 s each on one H100."]}